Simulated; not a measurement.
{"formula": "Cs2K2TeO5", "space_group": "P4_2/mnm", "property": "lattice thermal conductivity", "of": {"temperature_K": 600}, "method": {"name": "the phonons' Boltzmann equation with three-phonon, four-phonon and isotope scattering, and wave-like tunnelling between branches, on forces from r²SCAN", "program": "The DFT code, phono3py 4.13 and FourPhonon 1.3, with our own scripts for the force constants", "known_error": "In our tests near 300 K, some in PBEsol, crystals that were too anharmonic for this method or had imaginary modes came out at 0.3 to 4 times the measured value."}, "notes": ["An element's sites are numbered in the order in which the structure lists them.", "Wavevectors q are in the reciprocal axes of the conventional cell.", "The values leave out spin–orbit coupling.", "The remaining notes are on the crystal's structure and ground state.", "The gap in r²SCAN is typically 20 to 30% too narrow, by our tests."], "caution": "Some of these results are doubtful; see the notes after them.", "values": {"conductivity_W_per_m_K": null}, "structure": {"cell": {"a": 9.178, "c": 9.624}, "sites": [["Cs", "4d", 0, 0.5, 0.25], ["Cs", "4f", 0.165, 0.165, 0], ["K", "8j", 0.3754, 0.3754, 0.2168], ["Te", "4g", 0.3098, 0.6902, 0], ["O", "4g", 0.1655, 0.8345, 0], ["O", "8i", 0.2314, 0.4992, 0], ["O", "8j", 0.1778, 0.1778, 0.3001]], "relaxed_in": "r²SCAN", "starting_structure": "a measured one from the Crystallography Open Database"}, "ground_state": {"method": "r²SCAN", "program": "dft", "energy_above_hull_meV_per_atom": 0, "magnetic_order": "none"}, "notes_on_the_results": {"notes": ["The conductivity isn't settled, since at 600 K the calculated widths of its phonons are on average 9.8% of their frequencies, and we trust this perturbation theory only up to 8%. Without four-phonon scattering, whose calculated rates are unsure once they are so high, the mean width would be 6.1%. The fitted force constants give no imaginary phonon.", "The solution itself came to 0.55 W/(m K), as a mean over directions. That and the figures below may be far off, and count as no values. In our tests, crystals that were too anharmonic mostly came out at 0.4 to 0.9 times their measured conductivities, but CuI at 4 times. The force constants were fitted to the forces in 36 randomly displaced supercells, with Born charges found by perturbation theory with r²SCAN.", "By direction, the solution came to 0.49 W/(m K) in the plane of a and b, and 0.65 along c.", "The heat capacity is 1.95 MJ/(m³ K). In displacements as large as classical thermal motion's, the cubic forces are 25% of the harmonic ones. The strongest bonds set that figure, which says little of a loosely held atom. Over all the modes, most of which carry little heat, the phonons' widths are on average 9.8% of their frequencies, and would be 6.1% without four-phonon scattering. Four-phonon collisions make 22% of the scattering of those that carry the heat.", "Half of the heat is carried by phonons below 35 cm⁻¹, and nine tenths below 424, in a spectrum that reaches 712 and whose widest gap runs from 439 to 558. Half is carried by free paths of over 3.9 nm, in modes that hold 0.91% of the heat capacity. Half is carried by phonons that are faster than 1.6 km/s, and half by those that live longer than 2.3 ps. These medians follow whichever modes still carry the heat, so more scattering can raise them.", "By frequency, in steps of 100 cm⁻¹ from zero, the shares of the heat are 79, 7, 1, 2, 2, 2 and 6%. By branch, counted from the lowest at each wavevector, the first 6 carry 20, 17, 6, 15, 3 and 1%, and the other 114 together 38%.", "These are the 8 modes with the largest shares of the heat on this mesh of 125 wavevectors, each with its number of equivalent wavevectors, its frequency, speed and lifetime, and their joint share: branch 4 at q = (1/5, 0, 1/5), ×8, 38 cm⁻¹, 3.0 km/s, 2.8 ps, 5.2%; branch 2 at q = (1/5, 0, 0), ×4, 16 cm⁻¹, 2.0 km/s, 9.4 ps, 5.0%; branch 1 at q = (1/5, 0, 1/5), ×8, 18 cm⁻¹, 1.9 km/s, 5.8 ps, 4.2%; branch 4 at q = (0, 0, 1/5), ×2, 31 cm⁻¹, 3.9 km/s, 4.5 ps, 4.0%; branch 2 at q = (1/5, 0, 1/5), ×8, 22 cm⁻¹, 2.0 km/s, 4.2 ps, 3.6%; branch 1 at q = (1/5, 0, 0), ×4, 11 cm⁻¹, 1.5 km/s, 13 ps, 3.5%; branch 4 at q = (1/5, 1/5, 0), ×4, 33 cm⁻¹, 3.0 km/s, 3.6 ps, 3.3%; branch 2 at q = (1/5, 1/5, 1/5), ×8, 26 cm⁻¹, 1.9 km/s, 3.4 ps, 2.2%. The modes nearest Γ also stand for the longer waves that the mesh misses, so their shares, and those of the lowest frequencies, depend on the mesh. The four-phonon rates are sampled at random, so the lifetime and share of a mode that is scattered mostly that way can be far off.", "It would be 17% higher without four-phonon scattering, the same with one isotope of each element, and the same by relaxation times. Tunnelling between modes gives 55% of it, or 0.30 W/(m K), which is left out of the shares of the heat above. Our own correction for the longest sound waves, which phono3py's mesh samples poorly, gives 7% of the conductivity. In grains of 100 nm, whose walls scatter every phonon, it is 0.53 W/(m K), or 96% as much. That includes 0.30 W/(m K) of tunnelling, which was calculated again with the walls' scattering added to the modes' widths. Of the heat in those grains, tunnelling aside, half is carried below 37 cm⁻¹ and nine tenths below 427, and the lowest three branches carry 41%. With tunnelling, the conductivity within such a grain is 0.48 W/(m K) along a, 0.48 along b and 0.63 along c. Tunnelling isn't calculated again for the mean values without four-phonon scattering and with one isotope of each element, but is held at 0.30 W/(m K).", "By the fitted force constants, the lowest optical mode at Γ is 20 cm⁻¹, with 78% of its kinetic energy on Cs (55% on Cs2 and 22% on Cs1) and 13% on O; and the lowest mode of the waves that double the cell, at X, is 26 cm⁻¹, moving the atoms mostly perpendicular to c, with 57% of its kinetic energy on Cs (34% on Cs2 and 24% on Cs1), 19% on Te, 13% on O and 11% on K. Under 40 cm⁻¹ the fit can be off by tens of cm⁻¹, and can hide a weak instability. A mode can be low because its atoms are heavy, so these shares needn't show which atom is held most loosely.", "At 600 K its phonons are strongly damped. Heat then also shifts their frequencies, which is left out, and can change the value by a third or more.", "A separate calculation of its harmonic spectrum, by frozen waves, found no imaginary mode at its own wavevectors."]}, "run_times": {"this_property": ["Drawing of randomly displaced supercells: 3 s on 4 vCPUs (AMD EPYC).", "r²SCAN single point, 40 runs: from 11 s (120 atoms, 1 k-point) to 81 s (200 atoms, 4 k-points) on 16 vCPUs, summing to 19 min.", "r²SCAN DFPT permittivity and Born charges with their ground state (40 atoms, 3×3×3 k-mesh, further k-points of its own for the field's response): 27 s on 16 vCPUs (AMD EPYC).", "phono3py and FourPhonon, phonon Boltzmann transport with three-phonon scattering and randomly sampled four-phonon processes, after a fit of force constants to given forces (40 atoms, 125 three-phonon q-points): 4.3 min on 16 vCPUs (AMD EPYC).", "Together these used 6.3 vCPU-hours."]}}